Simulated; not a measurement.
{"formula": "Pt5Al", "space_group": "Cmmm", "property": "relaxed structure and formation energy", "method": {"name": "r²SCAN", "program": "our DFT code", "known_error": "On alloys and other crystals with few anions or none in our tests, it missed measured formation enthalpies by 0.05 eV per atom and volumes by 1.5% on average. Its competing phases and elements may have used one too. Put on one zero, their energies agreed within 0.13 meV per atom in nine of ten, but about one magnetic run in fifty ended in another state."}, "notes": ["A learned potential took the relaxation's first steps, and DFT finished it. No distortion of lower symmetry was looked for, except any that an order of spins or orbitals brings, so the crystal may be unstable against one.", "The values with spin–orbit coupling rest on a further run, with no atom moved. All the others leave it out. In our tests on six compounds, our DFT code and VASP differed by 0.01 eV per atom on average in the coupling's effect on the formation energy.", "The hull is built from a list of measured and predicted phases of these elements, in the same method. Most of those were relaxed by a learned potential and then loosely by DFT, which in a few left the potential's cell as it was.", "In our tests the cohesive energies of 22 transition metals missed by 0.4 eV per atom on average, and a compound carries its elements' errors in proportion.", "The states at the Fermi level are averaged over about 0.1 eV.", "A label such as Pt1 counts that element's sites, in the structure's order.", "The formation energy is relative to fcc Pt and fcc Al."], "caution": "Some of these results are doubtful; see the notes after them.", "values": {"formation_energy_eV_per_atom": -0.492, "energy_above_hull_meV_per_atom": 6, "cohesive_energy_eV_per_atom": 5.82, "band_gap_eV": 0.0, "states_at_fermi_level_per_eV_per_atom": 0.86, "unenhanced_sommerfeld_coefficient_mJ_per_K2_per_mol_of_atoms": 2.04, "density_g_per_cm3": 18.58, "volume_Å3_per_atom": 14.93, "magnetic_order": "none", "formation_energy_with_spin_orbit_eV_per_atom": -0.471, "band_gap_with_spin_orbit_eV": 0.0, "states_at_fermi_level_with_spin_orbit_per_eV_per_atom": 0.83, "dimensions_of_bonding": 3, "is_polar": false, "nearest_neighbours_Å": {"Pt–Al": 2.69, "Pt–Pt": 2.7}, "neighbours": {"Pt1": "8 Pt (4 at 2.70 and 4 at 2.75 Å) and 4 Al at 2.77 Å [cuboctahedron]", "Pt2": "10 Pt (2 at 2.75, 6 at 2.77 and 2 at 2.85 Å) and 2 Al at 2.76 Å [cuboctahedron]", "Pt3": "2 Al at 2.69 Å and 10 Pt at 2.70 to 2.90 Å [cuboctahedron]", "Al": "12 Pt (4 at 2.69, 4 at 2.76 and 4 at 2.77 Å) [cuboctahedron]"}, "shortest_distances_of_other_pairs_Å": {"Al–Al": 3.9}, "lowest_mixture_of_other_formulas": [{"formula": "Pt8Al", "space_group": "I4/mmm", "share_of_atoms": 0.6, "formation_energy_eV_per_atom": -0.34, "structure_is_from": "OQMD"}, {"formula": "Pt3Al", "space_group": "P4/mbm", "share_of_atoms": 0.4, "formation_energy_eV_per_atom": -0.736, "structure_is_from": "the Materials Project"}], "energy_above_that_mixture_meV_per_atom": 6}, "structure": {"cell": {"a": 3.896, "b": 11.71, "c": 3.927}, "sites": [["Pt", "2a", 0, 0, 0], ["Pt", "4i", 0, 0.3341, 0], ["Pt", "4j", 0, 0.1582, 0.5], ["Al", "2c", 0.5, 0, 0.5]], "relaxed_in": "r²SCAN", "before_relaxation": {"source": "a calculated one from the Alexandria database", "space_group": "Cmmm", "cell": {"a": 3.923, "b": 11.832, "c": 3.952}, "sites": [["Pt", "2a", 0, 0, 0], ["Pt", "4i", 0, 0.3342, 0], ["Pt", "4j", 0, 0.1588, 0.5], ["Al", "2c", 0.5, 0, 0.5]]}}, "notes_on_the_results": {"notes": ["Another structure of this formula, one built by analogy with a form of Pd₅Al, in space group Pnma, lies 2 meV per atom above the crystal, which counts as a tie, and has nearly the same volume.", "No lower state came from starting with parallel or opposed spins."]}, "run_times": {"relaxation_and_ground_state": ["The learned potential PET-MAD, first guess at the structure, which DFT may not use (6 atoms): 10 s on 4 vCPUs (AMD EPYC).", "Our DFT code, r²SCAN single point, 12 runs: from 7 s (6 atoms, 324 k-points, light settings) to 21 s (12 atoms, 200 k-points, spin-polarised, light settings) on 4 vCPUs (AMD EPYC), summing to 2.4 min.", "Our DFT code, r²SCAN relaxation (6 atoms, 400 k-points, 5 steps): 13 s on 4 vCPUs (AMD EPYC).", "Our DFT code, r²SCAN relaxation (6 atoms, 972 k-points, 4 steps): 8 s on 16 vCPUs (AMD EPYC).", "Our DFT code, r²SCAN single point with band energies (6 atoms, 480 k-points, bands at 375 k-points): 8 s on 16 vCPUs (AMD EPYC).", "Our DFT code, r²SCAN single point with density of states (6 atoms, 288 k-points, 2,304-point k-mesh for the density of states): 12 s on 4 vCPUs (AMD EPYC).", "Our DFT code, r²SCAN+SOC single point with density of states (6 atoms, 288 k-points, 2,304-point k-mesh for the density of states): 29 s on 16 vCPUs (Intel Xeon).", "Together these used 24 vCPU-minutes."]}}